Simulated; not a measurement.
{"step": "CHCC* → CH* + C2*", "face": "Cu(111)", "about": "Part of a network of reactions for the thermal atomic layer deposition of Cu on itself. The slab was cut from the crystal at rev-vdW-DF2's lattice (a = 3.608 Å), and is 6.2 Å thick, with its lowest 50% of atoms held. In rev-vdW-DF2's tests of this slab with Cl, CO and an adatom, a finer k-mesh than the energies' moved an energy of adsorption by up to 0.02 eV (1.4%), a wider cell (where the site was the same) by 0.03 eV (2.2%), and more held layers by 0.04 eV (3.0%), where the percentages are of those energies' mean size.", "method": "Plane-wave PAW DFT in our DFT code. rev-vdW-DF2 made the structures and vibrations, from starts that learned potentials proposed, and r²SCAN+rVV10, optB88-vdW and RPBE are single points on those structures. optB88-vdW is close kin to rev-vdW-DF2, so their agreement shows little, and RPBE has no dispersion, so it binds large fragments too weakly. A star marks what is adsorbed. Each fragment is alone in its cell on a clean face, where a film that grows is crowded and rough. Energies are electronic, with no zero-point energy unless they say so. The slab is Cu64, with its lowest 32 atoms held, in a cell of 0.90 nm² by 22.5 Å, with a dipole correction. Its k-mesh is 2×2 shifted for structures and 4×4 shifted for energies, which are extrapolated from a Gaussian smearing of 0.2 eV. Each energy had a search for lower electronic states. rev-vdW-DF2's also tested for a magnet, and the other methods have spin only where it found one. Wavenumbers are with the slab held still, so by the reduced mass the stretch of a bond to one of its atoms is too low, by up to about half where that atom is much the lighter. Reactants and products are each at their lowest found, and apart, from runs that aren't among those timed here. Atoms count as bonded within 1.22 times the sum of their covalent radii plus 0.1 Å, and hollows of different stacking aren't told apart.", "search": "The learned potential PET-MAD began 18 scans and 40 guesses with the bonds half made, and refined the lowest, which it also tried at 24 other places. Another learned potential climbed from 32 copies of the lowest tops. DFT tried 1 of the lowest paths, and a lower one may exist. Moves between sites and conformers are taken to be faster than the step. One calculator jumped between all these structures, which is the likely cause of any warning on its trajectory's energy.", "known_errors": ["Against 15 barriers of small molecules on Ru, Rh, Ir and NiAl, derived from measurements (three are those of functionals that match molecular beams, one of them RPBE), the mean absolute error was 0.41 eV (46% of the mean size) in rev-vdW-DF2, 0.50 (55%) in r²SCAN+rVV10, 0.35 (39%) in optB88-vdW and 0.16 (18%) in RPBE. On average rev-vdW-DF2 put the 7 from the gas 0.56 eV (77%) too low, the 5 splittings on the surface 0.29 eV (31%) too low and the 3 recombinations 0.28 eV (22%) too high. In rev-vdW-DF2, 29 differences between them of over 0.2 eV (0.87 on average) were 58% off, and 86% had the right sign. So rev-vdW-DF2 missed our pass mark (0.2 eV and 25%, with differences under 50% off and 85% right in sign). RPBE met it. Trends between faces are barely tested. No measured case had a halogen, a precursor or a large ligand, or was on Mo or a silicide.", "A random 162 steps were searched again on PET-MAD alone, about three times as hard and from another seed. In rev-vdW-DF2 its top was over 0.1 eV lower (about 14% of a typical barrier) in 24, and that much higher in 11. Only 10 of the lower ones were converged saddles that lead to the products, and those were at most 0.5 eV lower.", "As a test of the program alone, VASP made r²SCAN+rVV10 single points on the same structures for 1099 steps of smaller fragments without spin. Its barriers differed from our DFT code's by a mean 0.004 eV (0.6% of their mean size), and by at most 0.03."], "outcome": "The top is a saddle that was converged on DFT's forces, with a negative curvature along its mode. DFT relaxations from its two sides gave the structures before and after it. Those could stop at 0.05 eV/Å, so either may be a shelf and no true minimum.", "top_above_the_reactants_eV": {"rev-vdW-DF2": 1.77, "r²SCAN+rVV10": 1.73, "optB88-vdW": 1.8, "RPBE": 1.83, "range": "0.10 eV, 6% of their mean size (0.07 eV without RPBE)"}, "reaction_energy_eV": {"rev-vdW-DF2": 1.08, "r²SCAN+rVV10": 0.94, "optB88-vdW": 1.08, "RPBE": 1.1, "range": "0.16 eV, 15% of their mean size (0.14 eV without RPBE)", "signs": "agree"}, "rates": {"about": "By transition-state theory, at kT/h over the highest in free energy of the top and the two sides, with no tunnelling, diffusion or count of equivalent paths. Where two fragments meet, a constant is per site, and is to be multiplied by both coverages. The adsorbate's atoms vibrate harmonically on a rigid slab, with imaginary modes and those under 50 cm⁻¹ raised to that, which understates the entropy of what is loosely bound.", "°C": [200, 300, 400], "forward": {"rev-vdW-DF2_zero_point_change_to_the_top_eV": -0.05, "rev-vdW-DF2_prefactor_over_the_top_at_300_°C_per_s": "5.0e+12", "log10_rate_constant_per_s": {"rev-vdW-DF2": [-5.6, -2.4, -0.1], "r²SCAN+rVV10": [-5.2, -2.0, 0.2], "optB88-vdW": [-5.9, -2.6, -0.3], "RPBE": [-6.3, -2.9, -0.6], "range": [1.1, 0.9, 0.8], "range_without_RPBE": [0.7, 0.6, 0.5]}}, "backward": {"rev-vdW-DF2_zero_point_change_to_the_top_eV": -0.01, "rev-vdW-DF2_prefactor_over_the_top_at_300_°C_per_s": "7.6e+12", "log10_rate_constant_per_s": {"rev-vdW-DF2": [5.6, 6.9, 7.8], "r²SCAN+rVV10": [4.6, 6.1, 7.1], "optB88-vdW": [5.3, 6.7, 7.6], "RPBE": [5.2, 6.5, 7.5], "range": [1.0, 0.8, 0.7], "range_without_RPBE": [1.0, 0.8, 0.7]}}}, "in_rev-vdW-DF2": {"apart": {"CHCC*": "C to 3 Cu; C to 1 Cu; C to 2 Cu", "CH*": "C to 3 Cu", "C2*": "C to 3 Cu (×2)"}, "along_the_path": {"before": {"eV_against_the_top_on_the_structures_mesh": -1.75, "parting_C2–C3_Å": 1.37, "bonded": "C to 3 Cu; C to 1 Cu; C to 2 Cu"}, "top": {"eV_against_the_top_on_the_structures_mesh": 0.0, "parting_C2–C3_Å": 2.13, "bonded": "C to 3 Cu (×3)"}, "after": {"eV_against_the_top_on_the_structures_mesh": -0.59, "parting_C2–C3_Å": 3.68, "bonded": "C to 3 Cu (×2); C to 4 Cu"}}, "at_the_top": {"bonds_to_the_slab_Å": {"C1–Cu(s)": [1.98, 2.08, 2.08], "C2–Cu(s)": [1.94, 2.11, 2.21], "C3–Cu(s)": [1.9, 1.92, 2.07]}, "own_bonds_Å": {"C1–C2": 1.3, "C3–H4": 1.1}, "bader_charge_e": -1.23, "bader_charges_e": {"C1": -0.41, "C2": -0.43, "C3": -0.48, "H4": 0.09}, "work_function_eV": {"clean": 5.02, "with_it": 5.07}, "d_band_centre_of_the_bonded_atoms_when_clean_eV": -2.44, "largest_move_of_a_slab_atom_Å": 0.27, "wavenumbers_cm-1": "348i 231 313 349 371 405 444 505 603 869 1587 3047", "structure_Å": "C1 0.00 0.00 1.37; C2 0.08 -1.30 1.36; C3 1.25 -3.08 1.30; H4 1.31 -3.10 2.40; Cu(s) -1.49 -0.51 0.02; Cu(s) 1.43 -0.48 -0.05; Cu(s) -0.06 1.63 0.26; Cu(s) -0.26 -2.77 0.15; Cu(s) 1.18 -4.81 0.17; Cu(s) 2.62 -2.69 0.03"}}, "run_times": ["a search for a fragment's poses with the learned potential PET-MAD (68 atoms): 560 s on 16 vCPUs (Intel Xeon).", "a search for a step's saddles with the learned potential PET-MAD (68 atoms): 444 s on 16 vCPUs (AMD EPYC).", "rev-vdW-DF2 search for a saddle and its ends in our DFT code, with the learned potential PET-MAD choosing the steps (68 atoms): 485 s on 16 vCPUs (AMD EPYC).", "rev-vdW-DF2 relaxation of a slab in our DFT code (64 atoms): 33 s on 16 vCPUs (AMD EPYC).", "rev-vdW-DF2 single point on a slab in our DFT code, with a search for lower electronic states, 3 runs (64 to 68 atoms): 61 to 339 s each on 16 vCPUs (AMD EPYC, Intel Xeon).", "r²SCAN+rVV10 single point on a slab in our DFT code, with a search for lower electronic states, 2 runs (64 to 68 atoms): 156 to 176 s each on 16 vCPUs (AMD EPYC).", "optB88-vdW single point on a slab in our DFT code, with a search for lower electronic states, 2 runs (64 to 68 atoms): 51 to 92 s each on 16 vCPUs (AMD EPYC).", "RPBE single point on a slab in our DFT code, with a search for lower electronic states, 2 runs (64 to 68 atoms): 42 to 102 s each on 16 vCPUs (AMD EPYC, Intel Xeon).", "searches for saddles and their ends with a learned potential, and not DFT (68 atoms): 13 s on one shared H100.", "rev-vdW-DF2 force constants of an adsorbate by finite differences in our DFT code (68 atoms): 399 s on 16 vCPUs (Intel Xeon)."]}